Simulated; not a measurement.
{"formula": "Pd3Zn2In2", "space_group": "C2/m", "property": "optical response and colour of a metal", "method": {"name": "r²SCAN", "program": "dft", "known_error": "In our tests on 21 metals, its reflectance near 633 nm missed the measured one by 4 percentage points in the median, but by 19 to 28 in copper, TiN and AuAl₂, and in an earlier test by 38 in VN."}, "notes": ["The spectrum is that of independent particles, without local fields or spin–orbit coupling. The free electrons' damping isn't calculated, but taken as 0.1 eV. The transitions between bands are smeared by 0.1 eV, and their lifetimes, which would smooth peaks and dips, are left out.", "A reflectance is a flat surface's at normal incidence, and the colour is that of its mirror reflection in daylight. They and ε are means over polarisations. The film is free-standing and has that mean ε, and the sunlight is AM1.5G. The sphere is far smaller than the wavelength, and a value for a range is a mean over photon energy.", "The lowest plasmon is taken as the first energy at which ε₁ rises through zero with an ε₂ under 2, or under 5 if that zero is sharp. The strongest peak of energy loss can lie far higher. Over 8 eV ε₁ often grazes zero, so the plasmon can be many eV wide, and another zero could have counted. Its energy hasn't been tested against measurement."], "caution": "The crystal's structure or ground state is in some doubt; see the notes after the results.", "structure": {"cell": {"a": 7.781, "b": 4.531, "c": 7.762, "beta": 122.31}, "sites": [["Pd", "2a", 0, 0, 0], ["Pd", "4i", 0.1809, 0, 0.7111], ["Zn", "4i", 0.212, 0, 0.3964], ["In", "4i", 0.4161, 0, 0.1577]], "relaxed_in": "r²SCAN", "starting_structure": "a calculated one from the Alexandria database"}, "values": {"unscreened_plasma_energy_of_free_electrons_eV": 6.78, "least_unscreened_plasma_energy_over_polarisations_eV": 5.88, "polarisation_of_plasmon_and_onset": "in the direction in which the crystal conducts best", "lowest_plasmon_eV": 11.68, "interband_onset_eV": null, "reflectance_percent": {"450 nm": 42, "550 nm": 53, "633 nm": 68, "650 nm": 71}, "permittivity_at_633_nm": {"ε1": -8.4, "ε2": 8.4}, "interband_ε2": {"0.5 eV": 58, "0.75 eV": 28, "1 eV": 22, "1.25 eV": 16, "1.5 eV": 12, "2 eV": 7.8, "3 eV": 9.7, "5 eV": 6.5}, "plasmonic_quality_−ε1/ε2_at_633_nm": 1.0, "colour_CIELAB": {"L*": 79, "a*": 7, "b*": 13, "C*": 15}, "sunlight_absorbed_by_an_opaque_piece_percent": 30, "daylight_through_a_10_nm_film_percent": 43, "width_of_hyperbolic_range_eV": 0.0, "absorption_of_a_small_sphere_in_water_um2_per_um3": {"400 to 700 nm": 27, "700 to 1350 nm": 3.6}, "mean_interband_ε2_from_800_to_2500_nm": 24}, "ground_state": {"method": "r²SCAN", "program": "dft", "energy_above_hull_meV_per_atom": 82, "magnetic_order": "none"}, "notes_on_the_results": {"notes": ["The free electrons' plasma energy is 6.78 eV (7.6 along b, 6.8 at 10° from a and 5.9 nearly perpendicular to the ab plane). The plasmon is given for light polarised in the direction in which the crystal conducts best. That polarisation's ε₁ first rises through zero at 2.52 eV, but with an ε₂ of 7.1 that is too damped to count as a plasmon. The lowest zero that is sharp, or has little loss, is the plasmon at 11.68 eV.", "Up to 8 eV, the mean ε₂ of the transitions between bands has a local peak of 9.7 at 3.0 eV. For light polarised in the direction in which the crystal conducts best, the ε₂ of the transitions between bands is already over 1 at 0.3 eV, the lowest energy that is looked at, so no onset is given. A clear window, in which it stays under 1 just above the plasmon, is looked for only where the plasmon lies under 5 eV.", "At 633 nm, by axis, ε is −11 + 8.5i at 11° from a, −9.0 + 4.8i along b and −5.7 + 12i at 22° from c. Depending on the polarisation, the reflectance runs from 58 to 76%, a contrast of 17 points by the unrounded values.", "The absorption of a small sphere of it in water has no strong, clear peak between 0.5 and 5 eV, but rises to 76 μm² per μm³ by 5 eV. The sphere's plasmon needs ε₁ near −3.5 and a small ε₂.", "From 2.52 eV to 3.09 eV, ε₁ is negative for one polarisation and positive for another, and that is the widest of several such stretches. But to count as hyperbolic it has to be larger in size than ε₂ in both, and no such range is 0.05 eV wide. Within that stretch it comes nearest at 2.76 eV, where ε is −2.1 + 8.7i at 46° from c and 1.4 + 9.0i along b.", "The remaining notes are on the crystal's structure and ground state.", "The crystal's relaxation moved far from the starting structure."]}, "run_times": {"this_property": ["r²SCAN single point with independent-particle optics (7 atoms, 576 k-points, 144-point k-mesh for the optics, 104 bands, k·p interpolation between the k-points): 1.9 min on 4 vCPUs (Intel Xeon)."]}}